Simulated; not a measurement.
{"formula": "Tl3VBr6", "space_group": "P2_1/c", "property": "orbital make-up of the electronic states", "method": {"name": "r²SCAN+U+rVV10 (U = 1 eV on V), with Löwdin's projections of the states", "program": "our DFT code", "known_error": "In our tests on eleven compounds of Cr to Ni, VASP's U, which acts on other orbitals than our DFT code's, gave the d states 1 to 9 points more of the valence edge, in one made the lowest empty state another band's, and moved the d states' centre up by up to 0.4 eV and the anion's p down by up to 0.6 in the five where those were compared, while another choice of orbitals often changes a share by 10 to 60% of itself."}, "notes": ["Our DFT code projects the states on free atoms' orbitals, made orthogonal by Löwdin's method, and our own script averages over energy, so counts and shares are approximate.", "A shell's centre is the mean energy of the middle 80% of its filled states, over all its element's atoms, and its marks are the means around their 10% and 90% points. Its count includes its share of the bonds, so a formally empty shell has one too.", "Energies are from the valence-band top, and states are counted down to −17 eV. A shell may have gaps between its marks, so its centre is a mean and needn't be a level. Weight in a distant band can pull a mark far out, and the centre too.", "The U lowers the filled states of the shell that it acts on and raises the empty ones, so these figures depend on its size.", "The shares of the highest filled and the lowest empty state are means over any states that are degenerate with them. Those within 0.3 eV can differ, since a flatter band nearby can outweigh that state.", "The rest of the states lies in shells that aren't named, such as most elements' outer s, or in no orbital, as between the atoms. Most metals' empty p shells aren't projected on, so their neighbours' counts and shares take in part of that weight.", "These states are calculated without spin–orbit coupling, which would split Br 4p and Tl 6p.", "The remaining notes are on the crystal's structure and ground state.", "In our tests on five chlorides and bromides, the gap in r²SCAN with a U was up to 1.5 eV too narrow.", "r²SCAN+U+rVV10 can choose the wrong magnetic order, or give one to a crystal that really has none."], "caution": "The crystal's structure or ground state is in some doubt; see the notes after the results.", "structure": {"cell": {"a": 7.133, "b": 8.359, "c": 12.335, "beta": 120.28}, "sites": [["Tl", "2a", 0, 0, 0], ["Tl", "4e", 0.1956, 0.0929, 0.7486], ["V", "2d", 0.5, 0, 0.5], ["Br", "4e", 0.1589, 0.1509, 0.4616], ["Br", "4e", 0.2944, 0.7334, 0.4338], ["Br", "4e", 0.408, 0.053, 0.2748]], "relaxed_in": "r²SCAN+U+rVV10 (U = 1 eV on V)", "starting_structure": "a calculated one from the Alexandria database"}, "values": {"filled_shells": {"Tl 6s": {"electrons_per_atom": 1.9, "centre_eV": -3.66, "lower_mark_eV": -5.2, "upper_mark_eV": -0.6}, "Tl 6p": {"electrons_per_atom": 0.8, "centre_eV": null, "lower_mark_eV": null, "upper_mark_eV": -1.1}, "V 3d": {"electrons_per_atom": 3.4, "centre_eV": -1.89, "lower_mark_eV": -3.8, "upper_mark_eV": -0.3}, "Br 4p": {"electrons_per_atom": 5.4, "centre_eV": -2.04, "lower_mark_eV": -3.8, "upper_mark_eV": -0.7}}, "shares_within_0.3_eV_of_the_valence_band_top_percent": {"Br 4p": 54, "V 3d": 27, "Tl 6s": 16, "Tl 6p": 2, "the rest": 1}, "shares_within_0.3_eV_of_the_conduction_band_bottom_percent": {"V 3d": 84, "Br 4p": 12, "Tl 6p": 2, "Tl 6s": 1, "the rest": 1}, "shares_of_the_highest_filled_state_percent": {"Br 4p": 49, "V 3d": 31, "Tl 6s": 18, "Tl 6p": 2, "the rest": 1}, "shares_of_the_lowest_empty_state_percent": {"V 3d": 83, "Br 4p": 9, "Tl 6p": 6, "Tl 6s": 1, "the rest": 1}, "other_spins_edge_below_the_valence_band_top_eV": 0.16, "other_spins_edge_above_the_conduction_band_bottom_eV": 1.17, "top_and_bottom_have_opposite_spins": false}, "ground_state": {"method": "r²SCAN+U+rVV10", "program": "our DFT code", "energy_above_hull_meV_per_atom": 21, "magnetic_order": "ferromagnetic", "kind_of_order_is_decided_in_this_method": false}, "notes_on_the_results": {"notes": ["Part of Tl 6p lies far down, among the s bands, which pull its lower mark down to −14.4 eV, and can pull its centre too, which comes out at −4.55 eV, so neither is given as a value.", "The remaining notes are on the crystal's structure and ground state.", "The magnetic order is undecided, since the lowest states are too close to rank with confidence. The spins lie 7.1 Å or more apart and hardly couple, so they would be paramagnetic at all but the lowest temperatures.", "The electrons with a U may settle in several states, and this is the lowest that a search found in this cell."]}, "run_times": {"this_property": ["Our DFT code, r²SCAN+U+rVV10 single point with density of states (20 atoms, 36 k-points, 336-point k-mesh for the density of states, spin-polarised): 68 s on 16 vCPUs (AMD EPYC)."]}}